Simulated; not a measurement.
{"formula": "TiAu8Zn2", "space_group": "C2/m", "property": "Bader charges", "method": {"name": "r²SCAN, with Bader's analysis of the density", "program": "our DFT code", "known_error": "In our tests on over 100 crystals, our DFT code's and VASP's mean charges of an element differed by 0.01 e in the median, and by about 0.3 e at most, in perchlorates, where our DFT code's match a calculation with all the electrons."}, "notes": ["Sites are numbered by element in the order of the structure's list, and are given only where an element's atoms differ by 0.05 e or more.", "A Bader charge is not an oxidation state: in a salt it's usually smaller, and in an alloy it also counts how the atoms share the space.", "Our own script averages the atoms' charges, and gives any maximum of the density on a bond between two like atoms of a non-metal or metalloid to those atoms.", "Electrons between the atoms, as in an electride, count as an atom's unless the density has a maximum there.", "The values leave out spin–orbit coupling."], "caution": "The crystal's structure or ground state is in some doubt; see the notes after the results.", "values": {"mean_charges_e": {"Ti": 1.6, "Au": -0.37, "Zn": 0.66}, "charges_of_unlike_sites_e": {"Au1": -0.37, "Au2": -0.33, "Au3": -0.43, "Au4": -0.33}, "mean_basin_volumes_Å3": {"Ti": 10.0, "Au": 18.8, "Zn": 11.5}}, "structure": {"cell": {"a": 14.489, "b": 3.986, "c": 6.667, "beta": 107.5}, "sites": [["Ti", "2a", 0, 0, 0], ["Au", "4i", 0.1056, 0, 0.4549], ["Au", "4i", 0.1773, 0, 0.9078], ["Au", "4i", 0.3593, 0, 0.8101], ["Au", "4i", 0.4595, 0, 0.2702], ["Zn", "4i", 0.2773, 0, 0.3444]], "relaxed_in": "r²SCAN", "starting_structure": "a calculated one from the Alexandria database"}, "ground_state": {"method": "r²SCAN", "program": "our DFT code", "energy_above_hull_meV_per_atom": 31, "magnetic_order": "antiferromagnetic", "kind_of_order_is_decided_in_this_method": false}, "notes_on_the_results": {"notes": ["The remaining notes are on the crystal's structure and ground state.", "The magnetic order is undecided, since the lowest states are too close to rank with confidence. DFT often gives a metal weak moments that the real one lacks, so this one's may not be real.", "Spin–orbit coupling takes the ground state's largest spin moment from 0.48 to 0.30 μB."]}, "run_times": {"this_property": ["Our DFT code, r²SCAN single point with Bader charges (22 atoms, 288 k-points, spin-polarised): 4.5 min on 16 vCPUs (AMD EPYC)."]}}